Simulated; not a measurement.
{"formula": "C18H12AuS12", "space_group": "P-1", "property": "electric field gradients and quadrupole couplings", "method": {"name": "r²SCAN+rVV10", "program": "dft", "known_error": "These runs use the DFT code's usual PAW data, as the ground state did."}, "notes": ["The gradients are for atoms at rest. Vzz is the tensor's principal value of largest size. A coupling is the size of eQVzz/h, for the isotope's tabulated quadrupole moment Q (Stone, IAEA, INDC(NDS)-0833, 2021). A site's number counts its element's sites in the structure's order.", "Spin–orbit coupling is left out, which can move the gradients at and beside Au. In our tests it moved some heavy elements' by next to nothing, and Bi's in Bi₂Se₃ by over half.", "The gradients are those of the magnetic state, whose order, uneven filling of the orbitals or slight distortion can give a site a gradient or an asymmetry that the structure's symmetry forbids. Where it makes a site's atoms differ, the largest is given. An NQR line leaves out the hyperfine field of that order, which would split it.", "Our tests had no ²H. Where water or a CH₃, NH₃ or NH₄ group turns, a measured coupling is an average, and can be far smaller.", "The remaining notes are on the crystal's structure and ground state.", "Without a U, r²SCAN+rVV10 can turn an insulating salt or complex with moments into a metal."], "caution": "Some of these results are doubtful; see the notes after them.", "values": {"sites": {"Au": {"Vzz_1e21_V_per_m2": 19.1, "asymmetry": 0.69, "Vzz_axis": "at 89° to its shortest bond (to S)", "isotope": "197Au", "quadrupole_coupling_size_MHz": 252, "highest_NQR_line_MHz": 136}, "C1": {"Vzz_1e21_V_per_m2": 1.49, "asymmetry": 0.38}, "C2": {"Vzz_1e21_V_per_m2": 1.36, "asymmetry": 0.49}, "C3": {"Vzz_1e21_V_per_m2": 1.46, "asymmetry": 0.81}, "C4": {"Vzz_1e21_V_per_m2": -2.25, "asymmetry": 0.19}, "C5": {"Vzz_1e21_V_per_m2": 1.47, "asymmetry": 0.53}, "C6": {"Vzz_1e21_V_per_m2": 2.09, "asymmetry": 0.13}, "C7": {"Vzz_1e21_V_per_m2": 2.14, "asymmetry": 0.2}, "C8": {"Vzz_1e21_V_per_m2": 1.41, "asymmetry": 0.52}, "C9": {"Vzz_1e21_V_per_m2": -2.29, "asymmetry": 0.17}, "H1": {"Vzz_1e21_V_per_m2": 2.57, "asymmetry": 0.03, "isotope": "2H", "quadrupole_coupling_size_MHz": 0.178, "highest_NQR_line_MHz": 0.134}, "H2": {"Vzz_1e21_V_per_m2": 2.56, "asymmetry": 0.02, "isotope": "2H", "quadrupole_coupling_size_MHz": 0.177, "highest_NQR_line_MHz": 0.133}, "H3": {"Vzz_1e21_V_per_m2": 2.65, "asymmetry": 0.03, "isotope": "2H", "quadrupole_coupling_size_MHz": 0.183, "highest_NQR_line_MHz": 0.139}, "H4": {"Vzz_1e21_V_per_m2": 2.65, "asymmetry": 0.03, "isotope": "2H", "quadrupole_coupling_size_MHz": 0.183, "highest_NQR_line_MHz": 0.139}, "H5": {"Vzz_1e21_V_per_m2": 2.59, "asymmetry": 0.02, "isotope": "2H", "quadrupole_coupling_size_MHz": 0.179, "highest_NQR_line_MHz": 0.135}, "H6": {"Vzz_1e21_V_per_m2": 2.56, "asymmetry": 0.02, "isotope": "2H", "quadrupole_coupling_size_MHz": 0.177, "highest_NQR_line_MHz": 0.134}, "S1": {"Vzz_1e21_V_per_m2": 19.2, "asymmetry": 0.95, "isotope": "33S", "quadrupole_coupling_size_MHz": 32.2, "highest_NQR_line_MHz": 18.4}, "S2": {"Vzz_1e21_V_per_m2": 18.0, "asymmetry": 0.98, "isotope": "33S", "quadrupole_coupling_size_MHz": 30.3, "highest_NQR_line_MHz": 17.4}, "S3": {"Vzz_1e21_V_per_m2": 19.4, "asymmetry": 0.92, "isotope": "33S", "quadrupole_coupling_size_MHz": 32.5, "highest_NQR_line_MHz": 18.4}, "S4": {"Vzz_1e21_V_per_m2": 18.9, "asymmetry": 0.89, "isotope": "33S", "quadrupole_coupling_size_MHz": 31.7, "highest_NQR_line_MHz": 17.9}, "S5": {"Vzz_1e21_V_per_m2": 18.6, "asymmetry": 0.97, "isotope": "33S", "quadrupole_coupling_size_MHz": 31.2, "highest_NQR_line_MHz": 17.9}, "S6": {"Vzz_1e21_V_per_m2": 19.6, "asymmetry": 1.0, "isotope": "33S", "quadrupole_coupling_size_MHz": 32.9, "highest_NQR_line_MHz": 19.0}}}, "structure": {"cell": {"a": 6.363, "b": 7.296, "c": 12.103, "alpha": 89.47, "beta": 83.35, "gamma": 76.66}, "sites": [["Au", "1a", 0, 0, 0], ["C", "2i", 0.107, 0.8848, 0.7442], ["C", "2i", 0.107, 0.4168, 0.8142], ["C", "2i", 0.2348, 0.4558, 0.9102], ["C", "2i", 0.2812, 0.3673, 0.7185], ["C", "2i", 0.3076, 0.8861, 0.7733], ["C", "2i", 0.3707, 0.7844, 0.566], ["C", "2i", 0.4608, 0.7259, 0.4602], ["C", "2i", 0.4794, 0.4217, 0.8642], ["C", "2i", 0.4798, 0.369, 0.7456], ["H", "2i", 0.0269, 0.3002, 0.8329], ["H", "2i", 0.0199, 0.4599, 0.2027], ["H", "2i", 0.1741, 0.6009, 0.9408], ["H", "2i", 0.2135, 0.3632, 0.9799], ["H", "2i", 0.4193, 0.6913, 0.0923], ["H", "2i", 0.4572, 0.4519, 0.128], ["S", "2i", 0.0933, 0.825, 0.6069], ["S", "2i", 0.1328, 0.0593, 0.1669], ["S", "2i", 0.261, 0.3089, 0.5825], ["S", "2i", 0.3035, 0.6879, 0.3577], ["S", "2i", 0.3568, 0.9421, 0.905], ["S", "2i", 0.4746, 0.1734, 0.3316]], "relaxed_in": "r²SCAN+rVV10", "starting_structure": "a measured one from the Crystallography Open Database"}, "ground_state": {"method": "r²SCAN+rVV10", "program": "dft", "energy_above_hull_meV_per_atom": 200, "magnetic_order": "ferromagnetic", "kind_of_order_is_decided_in_this_method": false}, "notes_on_the_results": {"notes": ["By Löwdin's projections in the DFT code, Au's d orbitals hold 9.39 electrons, and dxy + dx²−y² − (dxz + dyz)/2 − dz² is −0.42, with z along the axis of Vzz. These counts move charge from anions to cations, so they compare only between sites with like neighbours, and to about 0.03 electron. A positive imbalance makes Vzz more positive, but uneven p orbitals, which aren't counted, often outweigh it.", "The gradient at Au is less sure than the known error says. Those of linear gold(I) were 11 to 38% too small, and those of square-planar gold(III) up to 1.9 mm/s off, most of all where the measured one is near zero.", "At C1, C2, C3, C4, C5, C6, C7, C8, C9, H1, H2, H3, H4, H5, H6, S1, S2, S3, S4, S5 and S6, a coarser mesh of k-points may change the gradient by up to a quarter, or by 0.04 × 10²¹ V/m² where it is small.", "Where the asymmetry is near 1, Vzz's sign and axis say little.", "The remaining notes are on the crystal's structure and ground state.", "The magnetic order is undecided, since no order with opposed spins was tried. DFT often gives a metal weak moments that the real one lacks, so this one's may not be real.", "The ground state's Fermi level lies about 0.5 eV below a gap of about 1.1 eV, with 3 holes between them for every 43 atoms."]}, "run_times": {"this_property": ["r²SCAN+rVV10 single point with electric field gradients (43 atoms, 196 k-points, spin-polarised): 82 s on 16 vCPUs (AMD EPYC).", "r²SCAN+rVV10 single point with electric field gradients on a coarser k-mesh as a check (43 atoms, 112 k-points, spin-polarised): 2.2 min on 16 vCPUs (Intel Xeon).", "r²SCAN+rVV10 single point (43 atoms, 168 k-points, spin-polarised): 3.1 min on 16 vCPUs (AMD EPYC).", "Together these used 1.8 vCPU-hours."]}}